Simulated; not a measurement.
{"formula": "C15H8Cl4N2O", "space_group": "P-1", "property": "spin–orbit splittings at the band edges", "method": {"name": "r²SCAN with spin–orbit coupling", "program": "dft", "known_error": "In our tests on 11 semiconductors with no atom heavier than tellurium, r²SCAN's split-off energies were typically 5% under the measured ones (in Carrier and Wei, arXiv:cond-mat/0403409), while its gaps are usually too narrow, and its spin splittings have had only one test against measurement (Sakano et al., arXiv:1205.3005)."}, "notes": ["The bands, and so the gap, were made self-consistent with spin–orbit coupling, with no atom moved.", "The crystal has an inversion, which with time reversal keeps every level twofold, so no band's spins are split.", "Coordinates of k are in the reciprocal axes of the conventional cell.", "The remaining notes are on the crystal's structure and ground state.", "In a crystal of molecules, the gap in r²SCAN+rVV10 was typically 35 to 45% narrower than by G₀W₀ in our tests."], "structure": {"cell": {"a": 7.342, "b": 8.104, "c": 11.832, "alpha": 83.64, "beta": 86.11, "gamma": 84.71}, "sites": [["C", "2i", 0.0634, 0.0994, 0.124], ["C", "2i", 0.0877, 0.6971, 0.0066], ["C", "2i", 0.0992, 0.8107, 0.9096], ["C", "2i", 0.0771, 0.329, 0.9324], ["C", "2i", 0.1906, 0.4161, 0.5973], ["C", "2i", 0.1963, 0.3629, 0.4902], ["C", "2i", 0.231, 0.1215, 0.0653], ["C", "2i", 0.2346, 0.238, 0.9699], ["C", "2i", 0.2482, 0.5722, 0.6114], ["C", "2i", 0.2787, 0.8344, 0.8445], ["C", "2i", 0.259, 0.4657, 0.3944], ["C", "2i", 0.2919, 0.7708, 0.7294], ["C", "2i", 0.3186, 0.6702, 0.5152], ["C", "2i", 0.3221, 0.6179, 0.4066], ["C", "2i", 0.3802, 0.8751, 0.6355], ["H", "2i", 0.0847, 0.4216, 0.8592], ["H", "2i", 0.1412, 0.3379, 0.6712], ["H", "2i", 0.2118, 0.6255, 0.0343], ["H", "2i", 0.3055, 0.9657, 0.8322], ["H", "2i", 0.3542, 0.0497, 0.0938], ["H", "2i", 0.389, 0.7679, 0.8938], ["H", "2i", 0.3739, 0.6956, 0.3332], ["H", "2i", 0.4433, 0.8889, 0.4621], ["O", "2i", 0.4478, 0.0057, 0.6494], ["N", "2i", 0.2337, 0.6279, 0.7172], ["N", "2i", 0.3828, 0.8182, 0.5315], ["Cl", "2i", 0.0587, 0.9554, 0.2441], ["Cl", "2i", 0.1245, 0.171, 0.4737], ["Cl", "2i", 0.2577, 0.4029, 0.2599], ["Cl", "2i", 0.4434, 0.272, 0.8957]], "relaxed_in": "r²SCAN+rVV10", "starting_structure": "a measured one from the Crystallography Open Database"}, "values": {"r²SCAN_gap_without_the_coupling_eV": 2.58, "r²SCAN_gap_with_the_coupling_eV": 2.59, "valence_top_at": "zone-boundary point k = (0, 0.5, 0)", "conduction_bottom_at": "near k = (−0.42, 0.21, 0.29)", "valence_spin_splitting_meV": 0, "valence_spin_splitting_coefficient_α_eV_Å": 0, "conduction_spin_splitting_meV": 0, "conduction_spin_splitting_coefficient_α_eV_Å": 0}, "ground_state": {"method": "r²SCAN+rVV10", "program": "dft", "energy_above_hull_meV_per_atom": 260, "magnetic_order": "none"}, "notes_on_the_results": {"notes": ["Without the coupling, neither edge is a threefold level that lies clear of the other bands, so no split-off energy is given.", "The remaining notes are on the crystal's structure and ground state.", "Its volume ends 7% smaller than in the measured structure from which it began. The calculation leaves out thermal and zero-point expansion."]}, "run_times": {"this_property": ["r²SCAN single point, 2 runs (60 atoms): 7 s (18 k-points) and 17 s (64 k-points) on 16 vCPUs (AMD EPYC).", "r²SCAN single point with band energies, 3 runs (60 atoms, 18 k-points): from 9 s (bands at 15 k-points) to 29 s (bands at 86 k-points) on 16 vCPUs (AMD EPYC), summing to 52 s.", "r²SCAN+SOC single point with band energies (60 atoms, 18 k-points, with a search for the band edges over many further k-points): 32 s on 16 vCPUs (AMD EPYC).", "Together these used 29 vCPU-minutes."]}}